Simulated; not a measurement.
{"formula": "CaMn2Al9", "space_group": "P6/mmm", "property": "altermagnetism and spin splitting", "method": {"name": "r²SCAN", "program": "dft", "known_error": "Its classing of a given order agreed with a second analysis for all 137 antiferromagnets in our tests, so it is as sure as the calculated order and structure."}, "notes": ["These values belong to the calculated collinear order, which may well not be the real one, and another order would have others.", "The remaining notes are on the crystal's structure and ground state.", "r²SCAN can give a metal moments that are too large, or that the real one lacks, and can choose the wrong order."], "structure": {"cell": {"a": 8.678, "c": 3.036}, "sites": [["Ca", "1a", 0, 0, 0], ["Mn", "2c", "1/3", "2/3", 0], ["Al", "3f", 0.5, 0, 0], ["Al", "6m", 0.1902, 0.3804, 0.5]], "relaxed_in": "r²SCAN", "starting_structure": "a calculated one from the Alexandria database"}, "values": {"is_altermagnet": false, "largest_spin_moment_within_a_sphere_μB": 2.5}, "ground_state": {"method": "r²SCAN", "program": "dft", "energy_above_hull_meV_per_atom": 88, "magnetic_order": "antiferromagnetic"}, "notes_on_the_results": {"notes": ["In the calculated order, spins are parallel out to 3.04 Å, and opposed in 2/3 of the Mn–Mn pairs at 5.01 Å and in 2/3 at 5.86 Å. The real crystal's pattern can be another.", "It isn't an altermagnet, since a translation takes one spin's atoms to the other's, which makes the two spins' bands the same at every k-point. None of the orders that were searched is one.", "The remaining notes are on the crystal's structure and ground state.", "Another structure of this formula, one built by analogy with a form of CaCo₂Al₉, in space group P6/mmm too, with much the same sites but 9% larger in volume, lies 7 meV per atom below the crystal."]}}